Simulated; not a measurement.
{"formula": "SiO2", "space_group": "I-42d", "property": "surface energy and band edges", "of": {"face": "(1 1 0)", "termination": "O, with Si at 0.54 Å beneath it as cut"}, "method": {"name": "r²SCAN on a slab, with HSE06 for the band edges that are marked so", "program": "dft", "known_error": "In our tests on ten faces, ionisation energies were on average 0.4 eV off in HSE06 and 0.8 in r²SCAN, and up to 1.1 and 1.7 too low (MgO), and seven faces' affinities 0.3 and 0.4 eV off on average, and up to 0.9 and 1.2; the surface energy is untested."}, "notes": ["The cut parts groups that share a corner in the crystal, and leaves the bridging O on only one of them. Such a face may bond again in a way that wasn't found, and lie much lower.", "The band edges are the crystal's own, and leave out the face's states in the gap.", "The cut breaks 7.8 Si–O (1.61 Å) bonds per nm², for the two new faces together.", "The slab is bare and stoichiometric. A learned potential (PET-OMat) chose its cut and starting positions, from which r²SCAN relaxed it, with its middle held. A reconstruction may have been missed.", "The remaining notes are on the crystal's structure and ground state.", "A real form can lie above another if it is made at high pressure or temperature. DFT can also misrank two forms, as r²SCAN puts rutile above anatase, and hcp Co above bcc.", "The gap in r²SCAN is typically 20 to 30% too narrow, by our tests."], "caution": "Some of these results are doubtful; see the notes after them.", "structure": {"cell": {"a": 4.951, "c": 7.315}, "sites": [["Si", "4a", 0, 0, 0], ["O", "8d", 0.0972, 0.25, 0.125]], "relaxed_in": "r²SCAN", "starting_structure": "a calculated one from the Materials Project", "slab": {"atoms": 36, "thickness_A": 21.0, "surface_cell": {"a": 5.06, "b": 5.06, "gamma": 92.5}}}, "values": {"surface_energy_J_per_m2": 2.18, "ionisation_energy_eV": 10.23, "electron_affinity_eV": 3.68, "ionisation_energy_hse06_eV": 11.15, "electron_affinity_hse06_eV": 3.45, "gap_at_face_eV": 4.51, "filled_surface_states_above_valence_top_eV": 1.8, "empty_surface_states_below_conduction_bottom_eV": 0.24, "tensile_surface_stress_averaged_over_directions_N_per_m": -0.2, "outer_atoms_move_out_from_slab_middle_A": {"O": -0.04}}, "measured": ["Measured on SiO2 (amorphous): electron affinity 0.9 eV (300 K, approximate).", "Measured on SiO2 (amorphous): electron affinity 0.9 eV (298 K).", "Measured on SiO2 (phase not stated): electron affinity 0.9 eV.", "Measured on SiO2 (amorphous): ionisation energy 9.4 eV.", "Measured on SiO2 (phase not stated): mean surface energy 0.2577 J/m² (powder, filler surface in air, sum of dispersion and polar components, gravimetric wetting measurement).", "Measured on SiO2 (amorphous): mean surface energy 0.27 J/m² (surface enthalpy).", "Measured on SiO2 (amorphous): mean surface energy 0.26 J/m² (siloxane (Si-O-Si) surface)."], "ground_state": {"method": "r²SCAN", "program": "dft", "energy_above_hull_meV_per_atom": 6, "magnetic_order": "none"}, "notes_on_the_results": {"notes": ["The face's states suggest that broken Si–O bonds are left dangling, and a face that rebonds can have a far lower energy and other band edges.", "The gap is wider than any in our tests, so the band edges may be off by more than in those.", "The remaining notes are on the crystal's structure and ground state.", "The crystal lies 6 meV per atom above another structure of this formula, a measured one (COD 9005017) in space group P3_221."]}, "run_times": {"this_property": ["The learned potential PET-OMat, first guess at the structure, which DFT may not use (6 atoms): 8 s on 4 vCPUs (AMD EPYC).", "The learned potential PET-OMat, screening and relaxations of candidate slabs, 3 runs (at most 128 atoms): from 75 s (1 face) to 10 min (13 faces) on 16 vCPUs, summing to 13 min.", "r²SCAN relaxation in a fixed cell, 5 runs (cell with vacuum): from 17 s (24 atoms, 16 k-points, 7 steps) to 1.7 min (48 atoms, 8 k-points, 31 steps) on 16 vCPUs (AMD EPYC), summing to 4.5 min.", "r²SCAN single point, 4 runs (cell with vacuum): from 14 s (36 atoms, 16 k-points) to 30 s (96 atoms, 9 k-points) on 16 vCPUs (AMD EPYC), summing to 82 s.", "r²SCAN single point, 5 runs: from 4 s (6 atoms, 112 k-points) to 16 s (24 atoms, 16 k-points, cell with vacuum) on 4 vCPUs (AMD EPYC), summing to 51 s.", "r²SCAN single point with band energies, 2 runs (cell with vacuum): 33 s (36 atoms, 16 k-points, bands at 38 k-points) and 73 s (96 atoms, 9 k-points, bands at 14 k-points) on 16 vCPUs (AMD EPYC).", "r²SCAN single point with band energies (6 atoms, 75 k-points, bands at 1 k-point): 4 s on 4 vCPUs (AMD EPYC).", "HSE06 single point (6 atoms, 75 k-points): 5 s on 16 vCPUs (AMD EPYC).", "HSE06 single point (24 atoms, 9 k-points, cell with vacuum): 67 s on 16 vCPUs (AMD EPYC).", "Together these used 5.8 vCPU-hours.", "These runs were for 3 cuts of its faces together."]}}